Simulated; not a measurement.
{"formula": "NbV3W4", "space_group": "P4/mmm", "property": "Bader charges", "method": {"name": "r²SCAN, with Bader's analysis of the density", "program": "our DFT code", "known_error": "In our tests on over 100 crystals, our DFT code's and VASP's mean charges of an element differed by 0.01 e in the median, and by about 0.3 e at most, in perchlorates, where our DFT code's match a calculation with all the electrons."}, "notes": ["A Bader charge is not an oxidation state: in a salt it's usually smaller, and in an alloy it also counts how the atoms share the space.", "Our own script averages the atoms' charges, and gives any maximum of the density on a bond between two like atoms of a non-metal or metalloid to those atoms.", "Electrons between the atoms, as in an electride, count as an atom's unless the density has a maximum there.", "The values leave out spin–orbit coupling."], "structure": {"cell": {"a": 4.394, "c": 6.227}, "sites": [["Nb", "1a", 0, 0, 0], ["V", "1b", 0, 0, 0.5], ["V", "1c", 0.5, 0.5, 0], ["V", "1d", 0.5, 0.5, 0.5], ["W", "4i", 0, 0.5, 0.2559]], "relaxed_in": "r²SCAN", "starting_structure": "a calculated one from the Alexandria database"}, "values": {"mean_charges_e": {"Nb": 0.58, "V": 0.75, "W": -0.71}, "mean_basin_volumes_Å3": {"Nb": 13.7, "V": 10.3, "W": 18.9}}, "ground_state": {"method": "r²SCAN", "program": "our DFT code", "energy_above_hull_meV_per_atom": 56, "magnetic_order": "none"}, "run_times": {"this_property": ["Our DFT code, r²SCAN single point with Bader charges (8 atoms, 720 k-points): 28 s on 4 vCPUs (AMD EPYC)."]}}